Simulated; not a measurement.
{"formula": "BaMg5Sb4", "space_group": "P-3m1", "property": "large polarons", "method": {"name": "r²SCAN+rVV10, by Fröhlich's model and Feynman's solution of it, from the band masses, the Born charges and the vibrations at Γ, with the response to a field in r²SCAN", "program": "dft", "known_error": "In our tests on six simple semiconductors and halides, the electrons' coupling lay within 20% of the value that follows from measurements in five (listed by Devreese, arXiv:cond-mat/0004497) and was half of it in CuCl (whose measured phonon we took from memory), and holes, edges of d or f bands and compounds of Pb, Bi or Po weren't tested."}, "notes": ["Spin–orbit coupling is left out. Where the edge is made of the p, d or f levels of Sb, it can change a mass severalfold, and the other values change with the mass.", "Masses are in electron masses, at the polar phonons' energy from each band edge, and α is the Fröhlich coupling. The model leaves out short-range forces, which can trap a carrier whatever its α.", "The remaining notes are on the crystal's structure and ground state.", "Without spin–orbit coupling, a narrow gap in r²SCAN+rVV10 of a compound of Sb, Te, Hg or Tl can be too wide as well as too narrow.", "With spin–orbit coupling a gap in r²SCAN+rVV10 is usually too narrow, so it needn't be nearer the real one than the gap without."], "caution": "Some of these results are doubtful; see the notes after them.", "values": {"electron_frohlich_coupling": 0.794, "electron_polaron_binding_meV": 18, "electron_polaron_mass_m_e": 0.37, "hole_frohlich_coupling": 0.763, "hole_polaron_binding_meV": 17, "hole_polaron_mass_m_e": 0.29, "mean_longitudinal_polar_phonon_meV": 23}, "structure": {"cell": {"a": 4.663, "c": 15.387}, "sites": [["Ba", "1a", 0, 0, 0], ["Mg", "1b", 0, 0, 0.5], ["Mg", "2d", "1/3", "2/3", 0.2043], ["Mg", "2d", "1/3", "2/3", 0.6673], ["Sb", "2d", "1/3", "2/3", 0.394], ["Sb", "2d", "1/3", "2/3", 0.8554]], "relaxed_in": "r²SCAN+rVV10", "starting_structure": "a calculated one, made by putting other elements into a structure from the Materials Project or the Crystallography Open Database and relaxing it with the learned potential PET-OMat"}, "ground_state": {"method": "r²SCAN+rVV10", "program": "dft", "energy_above_hull_meV_per_atom": 12, "magnetic_order": "none"}, "notes_on_the_results": {"notes": ["ε∞ is 10.00 and ε₀ is 21.0, and 1/ε∞ − 1/ε₀, as a mean over directions, is 0.0524. The longitudinal polar modes that screen most lie between 17 and 32 meV.", "Electrons, at M: the conductivity mass is 0.31, and α uses ⟨√m⟩² = 0.37. Summed over the polar modes, α is 0.79, and with a mean phonon of 23 meV the length √(ħ/2mω) is 21.3 Å. The polaron is bound by 18.1 meV, and its mass is 0.37. With the band's anisotropy, the coupling is taken to add to the polaron's mass as α = 0.99 would in a round band. By direction and band, the masses run from about 0.15 to 1.2 or more, so one mass stands for them only roughly.", "Holes, at Γ: the conductivity mass is 0.25, and α uses ⟨√m⟩² = 0.33. Summed over the polar modes, α is 0.76, and with a mean phonon of 22 meV the length √(ħ/2mω) is 22.8 Å. The polaron is bound by 17.3 meV, and its mass is 0.29. With the band's anisotropy, the coupling is taken to add to the polaron's mass as α = 1.01 would in a round band. By direction and band, the masses run from about 0.10 to 0.75 or more, so one mass stands for them only roughly.", "With so narrow a calculated gap, ε∞ and a light band's mass can be far off, and the polarons' values with them."]}, "run_times": {"this_property": ["r²SCAN+rVV10 finite-difference Γ-point phonons with their ground state (10 atoms, 72 k-points): 96 s on 16 vCPUs (AMD EPYC).", "r²SCAN DFPT permittivity and Born charges with their ground state (10 atoms, 72 k-points, 400-point k-mesh for the field's response in a reduced basis): 3.2 min on 16 vCPUs (Intel Xeon).", "r²SCAN+rVV10 single point with band energies, 2 runs (10 atoms, 98 k-points): 13 s (bands at 56 k-points) and 15 s (bands at 98 k-points) on 16 vCPUs.", "Together these used 85 vCPU-minutes."]}}